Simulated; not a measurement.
{"formula": "TaV5Pt2", "space_group": "P-4m2", "property": "electric field gradients and quadrupole couplings", "method": {"name": "r²SCAN", "program": "dft", "known_error": "These runs use the DFT code's usual PAW data, as the ground state did."}, "notes": ["The gradients are for atoms at rest. Vzz is the tensor's principal value of largest size. A coupling is the size of eQVzz/h, for the isotope's tabulated quadrupole moment Q (Stone, IAEA, INDC(NDS)-0833, 2021). A site's number counts its element's sites in the structure's order.", "Spin–orbit coupling is left out, which can move the gradients at and beside Ta and Pt. In our tests it moved some heavy elements' by next to nothing, and Bi's in Bi₂Se₃ by over half.", "We haven't compared a gradient at Pt with measurement, so the known error doesn't cover it.", "The gradients are those of the magnetic state, whose order, uneven filling of the orbitals or slight distortion can give a site a gradient or an asymmetry that the structure's symmetry forbids. Where it makes a site's atoms differ, the largest is given. An NQR line leaves out the hyperfine field of that order, which would split it.", "The remaining notes are on the crystal's structure and ground state.", "r²SCAN can give a metal moments that are too large, or that the real one lacks, and can choose the wrong order."], "caution": "Some of these results are doubtful; see the notes after them.", "values": {"sites": {"Ta": {"Vzz_1e21_V_per_m2": 18.7, "asymmetry": 0.01, "isotope": "181Ta", "quadrupole_coupling_size_MHz": 1432, "highest_NQR_line_MHz": 307}, "V1": {"Vzz_1e21_V_per_m2": -0.08, "asymmetry": 0.44, "isotope": "51V", "quadrupole_coupling_size_MHz": 0.105, "highest_NQR_line_MHz": 0.022}, "V2": {"Vzz_1e21_V_per_m2": 0.89, "asymmetry": 0.97, "isotope": "51V", "quadrupole_coupling_size_MHz": 1.12, "highest_NQR_line_MHz": 0.216}, "Pt": {"Vzz_1e21_V_per_m2": -2.81, "asymmetry": 0.37, "Vzz_axis": "at right angles to c"}}}, "structure": {"cell": {"a": 4.854, "c": 4.917}, "sites": [["Ta", "1a", 0, 0, 0], ["V", "1d", 0, 0, 0.5], ["V", "4k", 0.2489, 0.5, 0.2565], ["Pt", "2g", 0, 0.5, 0.7475]], "relaxed_in": "r²SCAN", "starting_structure": "a calculated one from the Open Quantum Materials Database"}, "ground_state": {"method": "r²SCAN", "program": "dft", "energy_above_hull_meV_per_atom": 10, "magnetic_order": "antiferromagnetic"}, "notes_on_the_results": {"notes": ["By Löwdin's projections in the DFT code, Pt's d orbitals hold 8.78 electrons, and dxy + dx²−y² − (dxz + dyz)/2 − dz² is +0.02, with z along the axis of Vzz. These counts move charge from anions to cations, so they compare only between sites with like neighbours, and to about 0.03 electron. A positive imbalance makes Vzz more positive, but uneven p orbitals, which aren't counted, often outweigh it.", "The gradient at Pt is what is left of large parts that cancel.", "At Ta, V1 and V2, a coarser mesh of k-points may change the gradient by up to a quarter, or by 0.04 × 10²¹ V/m² where it is small.", "Where the asymmetry is near 1, Vzz's sign and axis say little."]}, "run_times": {"this_property": ["r²SCAN single point with electric field gradients (8 atoms, 3,564 k-points, spin-polarised): 2.1 min on 16 vCPUs (Intel Xeon).", "r²SCAN single point with electric field gradients on a coarser k-mesh as a check (8 atoms, 1,568 k-points, spin-polarised): 3.1 min on 16 vCPUs (Intel Xeon).", "r²SCAN single point (8 atoms, 700 k-points, spin-polarised): 85 s on 16 vCPUs (AMD EPYC).", "Together these used 1.8 vCPU-hours."]}}